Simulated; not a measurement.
{"formula": "Rb4KU3O12", "space_group": "Im-3m", "property": "magnetic ground state among collinear orders", "method": {"name": "r²SCAN", "program": "dft", "known_error": "On oxides and halides that come out as metals without a U in our tests, it told rightly whether a magnet has a net moment or is an antiferromagnet in 25 of 44, and gave moments to 32 of 38 that have no magnetic order. Its competing phases and elements may have used any of our builds. Put on one zero, their energies agreed within 0.13 meV per atom in nine of ten, but about one magnetic run in fifty ended in another state."}, "notes": ["The moments are spins alone, and a site's is that within a sphere whose radius is about 0.4 of its atom's shortest bond.", "A label such as O1 counts that element's sites, in the structure's order.", "The values with spin–orbit coupling rest on a further run, with no atom moved and the spins started along c. All the others leave it out.", "Without a U, r²SCAN can turn an insulating oxide or halide with moments into a metal.", "r²SCAN can give a metal moments that are too large, or that the real one lacks, and can choose the wrong order."], "caution": "Some of these results are doubtful; see the notes after them.", "structure": {"cell": {"a": 8.85}, "sites": [["Rb", "8c", 0.25, 0.25, 0.25], ["K", "2a", 0, 0, 0], ["U", "6b", 0, 0.5, 0.5], ["O", "12d", 0.25, 0, 0.5], ["O", "12e", 0.2884, 0, 0]], "relaxed_in": "r²SCAN", "starting_structure": "a calculated one from the Alexandria database"}, "values": {"magnetic_order": "ferromagnetic", "kind_of_order_is_decided_in_this_method": true, "net_moment_μB_per_formula_unit": 1.0, "magnetisation_T": 0.034, "site_moments_μB": {"O1": 0.11, "O2": 0.04}, "spin_polarisation_at_fermi_level_percent": -95, "whole_band_gap_of_the_insulating_spin_eV": 2.43, "with_spin_orbit": {"net_spin_moment_μB_per_formula_unit": 0.0}, "without_it_on_the_same_k_points": {"net_spin_moment_μB_per_formula_unit": 1.0}, "list_of_orders": [{"order": "parallel spins", "energy_meV_per_magnetic_atom": 0}, {"order": "no moments", "energy_meV_per_magnetic_atom": 6.3}]}, "ground_state": {"method": "r²SCAN", "program": "dft", "energy_above_hull_meV_per_atom": 30}, "notes_on_the_results": {"notes": ["By their coarse meshes of k-points, the list's energies can be several meV off.", "The polarisation is averaged over about 0.1 eV, and is negative since it favours the minority spin.", "This is the lowest state found from seven collinear starts. The list's distances and energies, per magnetic atom, are from rougher runs with fewer k-points, on the structure relaxed from parallel spins. With the full k-points, and relaxed only where that promised a gain, the best other state lies 6.6 meV per magnetic atom higher. The atoms that count as magnetic here are half of the O.", "The ground state's Fermi level lies less than 0.1 eV below a gap of about 2.3 eV, with 1 hole between them for every 20 atoms. A functional without exact exchange, or a high symmetry, can spread out a carrier that the real crystal traps. It is a half-metal, with its gap in the majority spin.", "Its states at the Fermi level have no value with spin–orbit coupling, since the ground state and the further runs with it and without it don't all have the same net moment, which may or may not be the coupling's doing.", "The moments vanish in a run with spin–orbit coupling, so the magnetic order that is given may exist only without it."]}}